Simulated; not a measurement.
{"formula": "YRhO3", "space_group": "Pnma", "property": "refractive index and optical absorption", "method": {"name": "r²SCAN by independent particles, moved to HSE06's gap, without excitons, local fields, phonons or spin–orbit coupling", "program": "dft"}, "notes": ["If this gap lies between the filled and the empty d levels of Rh, excitations within that shell can absorb light far below it.", "The onsets share the error of HSE06's gap. In our tests on 13 compounds of Ru, Rh or Os without moments, to which it gave under 2.3 eV, HSE06's gap was always wider than the measured one, by 0.35 eV on average.", "The remaining notes are on the crystal's structure and ground state.", "In our tests on compounds of Rh, Ir, Pd, Pt or Au with oxygen or a halogen, the gap in r²SCAN was typically 30 to 50% narrower than HSE06's, which may itself be too wide."], "caution": "Some of these results are doubtful; see the notes after them.", "values": {"refractive_index_at_long_wavelengths": 2.57, "electronic_permittivity": 6.6, "refractive_index_at_589_nm": 2.77, "refractive_index_at_589_nm_by_polarisation": {"along a": 2.87, "along b": 2.68, "along c": 2.77}, "birefringence_at_long_wavelengths": 0.133, "birefringence_at_589_nm": 0.186, "abbe_number": null, "onset_of_direct_absorption_at_1_per_μm_eV": 2.86, "onset_above_band_gap_eV": 0.23, "onset_of_direct_absorption_at_10_per_μm_eV": 3.13, "direct_absorption_at_589_nm_per_μm": 0, "efficiency_of_an_ideal_solar_cell_0.5_μm_thick_by_direct_absorption_percent": 6.2}, "structure": {"cell": {"a": 5.751, "b": 7.586, "c": 5.227}, "sites": [["Y", "4c", 0.0836, 0.25, 0.4705], ["Rh", "4a", 0, 0, 0], ["O", "4c", 0.4489, 0.25, 0.6317], ["O", "8d", 0.1907, 0.5615, 0.6775]], "relaxed_in": "r²SCAN", "starting_structure": "a calculated one from the Materials Project"}, "ground_state": {"method": "r²SCAN", "program": "dft", "energy_above_hull_meV_per_atom": 0, "magnetic_order": "none"}, "notes_on_the_results": {"notes": ["The shift to HSE06's gap, of 1.43 eV, is probably set by d or f levels. It would then be false for the other transitions, and this spectrum far from the real one.", "Every transition is moved up by 1.43 eV, which makes the least direct gap 2.63 eV, as in HSE06. That is also its band gap.", "The transition across r²SCAN's least direct gap, at Γ, is forbidden or nearly so: its Kane energy 2|p|²/m is under 0.01 eV. No transition at that point up to 3.0 eV higher has a mean Kane energy of 1 eV.", "The polarisations' onsets lie close together: their spread, from where one reaches 1 per μm to where all do, is 0.07 eV.", "Up to 10 eV, the mean ε₂, smoothed, has peaks of 11 at 3.7 eV and 6.1 at 7.5 eV.", "The mean index rises by 0.2195 from 656 to 486 nm, for an Abbe number of 8.1, which doesn't count, since the crystal absorbs at or near those wavelengths.", "Sunlight (AM1.5G) offers 4.7 mA/cm² above the band gap of 2.63 eV, of which a film 500 nm thick on a mirror, with no reflection at its front, absorbs 2.9. With only the radiative loss of a perfect absorber with that gap, a film's efficiency would be 6.2%. That is as uncertain as the absorption near the edge.", "The shift exceeds the gap that it corrects, so the strength of the absorption near the edge is uncertain."], "on_the_method": {"known_error": "In our test on pyrite, in which so large a shift was set by d levels, this method put the edge of absorption over 1 eV too high."}}, "run_times": {"this_property": ["HSE06 single point with band energies (20 atoms, 90 k-points, bands at 7 k-points): 33 s on 16 vCPUs (AMD EPYC).", "r²SCAN single point with independent-particle optics, 2 runs (20 atoms, 72 k-points): 15 s (1 k-point for the optics, 66 empty bands) and 8.9 min (93 empty bands) on 4 vCPUs (AMD EPYC).", "Together these used 46 vCPU-minutes."]}}